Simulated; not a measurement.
{"formula": "La4Pd12In", "space_group": "Im-3m", "property": "Bader charges", "method": {"name": "r²SCAN, with Bader's analysis of the density", "program": "our DFT code", "known_error": "In our tests on over 100 crystals, our DFT code's and VASP's mean charges of an element differed by 0.01 e in the median, and by about 0.3 e at most, in perchlorates, where our DFT code's match a calculation with all the electrons."}, "notes": ["Sites are numbered by element in the order of the structure's list, and are given only where an element's atoms differ by 0.05 e or more.", "A Bader charge is not an oxidation state: in a salt it's usually smaller, and in an alloy it also counts how the atoms share the space.", "Our own script averages the atoms' charges, and gives any maximum of the density on a bond between two like atoms of a non-metal or metalloid to those atoms.", "Electrons between the atoms, as in an electride, count as an atom's unless the density has a maximum there."], "structure": {"cell": {"a": 8.694}, "sites": [["La", "8c", 0.25, 0.25, 0.25], ["Pd", "12d", 0.25, 0, 0.5], ["Pd", "12e", 0.3042, 0, 0], ["In", "2a", 0, 0, 0]], "relaxed_in": "r²SCAN", "starting_structure": "a calculated one from the Alexandria database"}, "values": {"mean_charges_e": {"La": 1.57, "Pd": -0.55, "In": 0.34}, "charges_of_unlike_sites_e": {"Pd1": -0.49, "Pd2": -0.62}, "mean_basin_volumes_Å3": {"La": 19.7, "Pd": 19.3, "In": 17.9}}, "ground_state": {"method": "r²SCAN", "program": "our DFT code", "energy_above_hull_meV_per_atom": 0, "magnetic_order": "none"}, "run_times": {"this_property": ["Our DFT code, r²SCAN single point with Bader charges (17 atoms, 7×7×7 k-mesh): 32 s on 4 vCPUs (AMD EPYC)."]}}